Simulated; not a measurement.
{"series": "Responses to fields and strains: Al0.67Sc0.33N with n La on cation sites, in a cell of 48 formula units, as a film at +1% strain", "what_changes": "the number n", "about": "These values are gathered from the members' own records, and the series may have further members that aren't given here. A pair of members is compared in the methods that have both. The methods disagree on it if two put it in opposite orders, each by more than any stated margin, and it's otherwise too close to tell if one is within that margin. Signs are counted likewise. A percentage is null where the mean size is within the margin. Agreement between methods doesn't show that they're right.", "quantities": [{"quantity": "the wurtzite phase's static permittivity along c", "methods_and_checks": ["DFT, for one domain at 0 K, from structures that the learned potential PET-MAD proposed. Each functional has its own relaxations. Against measurements, the static permittivity of stress-free cells in r²SCAN+rVV10 had errors of −35 to +15% (9 values) in AlN and its alloys."], "members": [{"member": "n = 0 (Al32Sc16N48)", "r²SCAN+rVV10": 13.83, "r²SCAN": 13.76, "PBEsol": 15.02, "LDA": 14.93}, {"member": "n = 4 (Al28Sc16La4N48)", "r²SCAN+rVV10": 15.72, "r²SCAN": 15.75, "PBEsol": 16.95, "LDA": 16.71}, {"member": "n = 8 (Al24Sc16La8N48)", "r²SCAN+rVV10": 17.2, "r²SCAN": 17.33, "PBEsol": 18.4, "LDA": 18.04}], "agreement": {"margin": 0.05, "all methods": {"on_each_member's_sign": {"agree": 3, "disagree": 0}, "on_each_pair's_order": {"agree": 3, "disagree": 0}}, "r²SCAN against r²SCAN+rVV10": {"on_each_member's_sign": {"agree": 3, "disagree": 0}, "on_each_pair's_order": {"agree": 3, "disagree": 0}, "mean_difference": 0.03, "mean_absolute_difference_as_percent_of_the_mean_size": 0.5, "mean_absolute_difference_in_changes_between_members_as_percent_of_their_mean_size": 5.9}, "PBEsol against r²SCAN+rVV10": {"on_each_member's_sign": {"agree": 3, "disagree": 0}, "on_each_pair's_order": {"agree": 3, "disagree": 0}, "mean_difference": 1.21, "mean_absolute_difference_as_percent_of_the_mean_size": 7.7, "mean_absolute_difference_in_changes_between_members_as_percent_of_their_mean_size": 1.2}, "LDA against r²SCAN+rVV10": {"on_each_member's_sign": {"agree": 3, "disagree": 0}, "on_each_pair's_order": {"agree": 3, "disagree": 0}, "mean_difference": 0.977, "mean_absolute_difference_as_percent_of_the_mean_size": 6.3, "mean_absolute_difference_in_changes_between_members_as_percent_of_their_mean_size": 7.7}}}, {"quantity": "the wurtzite phase's e33, in C/m²", "methods_and_checks": ["DFT, for one domain at 0 K, from structures that the learned potential PET-MAD proposed. Each functional has its own relaxations. Against measurements, the constants e of stress-free cells in r²SCAN+rVV10 had errors of −13 to +24% (14 values) in AlN and its alloys."], "members": [{"member": "n = 0 (Al32Sc16N48)", "r²SCAN+rVV10": 2.9, "r²SCAN": 2.79, "PBEsol": 3.13, "LDA": 3.32}, {"member": "n = 4 (Al28Sc16La4N48)", "r²SCAN+rVV10": 2.63, "r²SCAN": 2.57, "PBEsol": 2.81, "LDA": 2.92}, {"member": "n = 8 (Al24Sc16La8N48)", "r²SCAN+rVV10": 2.28, "r²SCAN": 2.2, "PBEsol": 2.47, "LDA": 2.56}], "agreement": {"margin": 0.015, "all methods": {"on_each_member's_sign": {"agree": 3, "disagree": 0}, "on_each_pair's_order": {"agree": 3, "disagree": 0}}, "r²SCAN against r²SCAN+rVV10": {"on_each_member's_sign": {"agree": 3, "disagree": 0}, "on_each_pair's_order": {"agree": 3, "disagree": 0}, "mean_difference": -0.0833, "mean_absolute_difference_as_percent_of_the_mean_size": 3.2, "mean_absolute_difference_in_changes_between_members_as_percent_of_their_mean_size": 8.1}, "PBEsol against r²SCAN+rVV10": {"on_each_member's_sign": {"agree": 3, "disagree": 0}, "on_each_pair's_order": {"agree": 3, "disagree": 0}, "mean_difference": 0.2, "mean_absolute_difference_as_percent_of_the_mean_size": 7.7, "mean_absolute_difference_in_changes_between_members_as_percent_of_their_mean_size": 8.1}, "LDA against r²SCAN+rVV10": {"on_each_member's_sign": {"agree": 3, "disagree": 0}, "on_each_pair's_order": {"agree": 3, "disagree": 0}, "mean_difference": 0.33, "mean_absolute_difference_as_percent_of_the_mean_size": 12.7, "mean_absolute_difference_in_changes_between_members_as_percent_of_their_mean_size": 22.6}}}, {"quantity": "the wurtzite phase's d33 with its plane clamped, in pm/V", "methods_and_checks": ["DFT, for one domain at 0 K, from structures that the learned potential PET-MAD proposed. Each functional has its own relaxations. Against measurements, the constants d of stress-free cells in r²SCAN+rVV10 had errors of −22 to +28% (9 values) in AlN and its alloys."], "members": [{"member": "n = 0 (Al32Sc16N48)", "r²SCAN+rVV10": 15.72, "r²SCAN": 14.8, "PBEsol": 19.6, "LDA": 20.62}, {"member": "n = 4 (Al28Sc16La4N48)", "r²SCAN+rVV10": 13.33, "r²SCAN": 13.01, "PBEsol": 15.86, "LDA": 15.75}, {"member": "n = 8 (Al24Sc16La8N48)", "r²SCAN+rVV10": 12.12, "r²SCAN": 11.63, "PBEsol": 14.57, "LDA": 14.61}], "agreement": {"margin": 0.05, "all methods": {"on_each_member's_sign": {"agree": 3, "disagree": 0}, "on_each_pair's_order": {"agree": 3, "disagree": 0}}, "r²SCAN against r²SCAN+rVV10": {"on_each_member's_sign": {"agree": 3, "disagree": 0}, "on_each_pair's_order": {"agree": 3, "disagree": 0}, "mean_difference": -0.577, "mean_absolute_difference_as_percent_of_the_mean_size": 4.2, "mean_absolute_difference_in_changes_between_members_as_percent_of_their_mean_size": 16.7}, "PBEsol against r²SCAN+rVV10": {"on_each_member's_sign": {"agree": 3, "disagree": 0}, "on_each_pair's_order": {"agree": 3, "disagree": 0}, "mean_difference": 2.95, "mean_absolute_difference_as_percent_of_the_mean_size": 21.5, "mean_absolute_difference_in_changes_between_members_as_percent_of_their_mean_size": 39.7}, "LDA against r²SCAN+rVV10": {"on_each_member's_sign": {"agree": 3, "disagree": 0}, "on_each_pair's_order": {"agree": 3, "disagree": 0}, "mean_difference": 3.27, "mean_absolute_difference_as_percent_of_the_mean_size": 23.8, "mean_absolute_difference_in_changes_between_members_as_percent_of_their_mean_size": 68.9}}}, {"quantity": "the wurtzite phase's thickness coupling kt², in %", "methods_and_checks": ["DFT, for one domain at 0 K, from structures that the learned potential PET-MAD proposed. Each functional has its own relaxations. Against measurements, the coupling of stress-free cells in r²SCAN+rVV10 had errors of −4 to +94% (7 values) in AlN and its alloys."], "members": [{"member": "n = 0 (Al32Sc16N48)", "r²SCAN+rVV10": 27.1, "r²SCAN": 25.3, "PBEsol": 31.5, "LDA": 34.1}, {"member": "n = 4 (Al28Sc16La4N48)", "r²SCAN+rVV10": 20.1, "r²SCAN": 19.3, "PBEsol": 22.9, "LDA": 23.7}, {"member": "n = 8 (Al24Sc16La8N48)", "r²SCAN+rVV10": 15.4, "r²SCAN": 14.3, "PBEsol": 18.1, "LDA": 19.0}], "agreement": {"margin": 0.15, "all methods": {"on_each_member's_sign": {"agree": 3, "disagree": 0}, "on_each_pair's_order": {"agree": 3, "disagree": 0}}, "r²SCAN against r²SCAN+rVV10": {"on_each_member's_sign": {"agree": 3, "disagree": 0}, "on_each_pair's_order": {"agree": 3, "disagree": 0}, "mean_difference": -1.23, "mean_absolute_difference_as_percent_of_the_mean_size": 5.9, "mean_absolute_difference_in_changes_between_members_as_percent_of_their_mean_size": 8.5}, "PBEsol against r²SCAN+rVV10": {"on_each_member's_sign": {"agree": 3, "disagree": 0}, "on_each_pair's_order": {"agree": 3, "disagree": 0}, "mean_difference": 3.3, "mean_absolute_difference_as_percent_of_the_mean_size": 15.8, "mean_absolute_difference_in_changes_between_members_as_percent_of_their_mean_size": 14.5}, "LDA against r²SCAN+rVV10": {"on_each_member's_sign": {"agree": 3, "disagree": 0}, "on_each_pair's_order": {"agree": 3, "disagree": 0}, "mean_difference": 4.73, "mean_absolute_difference_as_percent_of_the_mean_size": 22.7, "mean_absolute_difference_in_changes_between_members_as_percent_of_their_mean_size": 29.1}}}, {"quantity": "the wurtzite phase's C33, in GPa", "methods_and_checks": ["DFT, for one domain at 0 K, from structures that the learned potential PET-MAD proposed. Each functional has its own relaxations. Against measurements, the stiffness of stress-free cells in r²SCAN+rVV10 had errors of −16 to +14% (19 values) in AlN and its alloys."], "members": [{"member": "n = 0 (Al32Sc16N48)", "r²SCAN+rVV10": 185.0, "r²SCAN": 188.0, "PBEsol": 160.0, "LDA": 161.0}, {"member": "n = 4 (Al28Sc16La4N48)", "r²SCAN+rVV10": 198.0, "r²SCAN": 197.0, "PBEsol": 177.0, "LDA": 185.0}, {"member": "n = 8 (Al24Sc16La8N48)", "r²SCAN+rVV10": 188.0, "r²SCAN": 189.0, "PBEsol": 169.0, "LDA": 175.0}], "agreement": {"margin": 1.5, "all methods": {"on_each_member's_sign": {"agree": 3, "disagree": 0}, "on_each_pair's_order": {"agree": 2, "disagree": 0, "too_close_to_tell": 1}}, "r²SCAN against r²SCAN+rVV10": {"on_each_member's_sign": {"agree": 3, "disagree": 0}, "on_each_pair's_order": {"agree": 2, "disagree": 0, "too_close_to_tell": 1}, "mean_difference": 1.0, "mean_absolute_difference_as_percent_of_the_mean_size": 0.9, "mean_absolute_difference_in_changes_between_members_as_percent_of_their_mean_size": 30.8}, "PBEsol against r²SCAN+rVV10": {"on_each_member's_sign": {"agree": 3, "disagree": 0}, "on_each_pair's_order": {"agree": 3, "disagree": 0}, "mean_difference": -21.7, "mean_absolute_difference_as_percent_of_the_mean_size": 11.4, "mean_absolute_difference_in_changes_between_members_as_percent_of_their_mean_size": 46.2}, "LDA against r²SCAN+rVV10": {"on_each_member's_sign": {"agree": 3, "disagree": 0}, "on_each_pair's_order": {"agree": 3, "disagree": 0}, "mean_difference": -16.7, "mean_absolute_difference_as_percent_of_the_mean_size": 8.8, "mean_absolute_difference_in_changes_between_members_as_percent_of_their_mean_size": 84.6}}}]}